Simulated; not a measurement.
{"formula": "MgZnSe2", "space_group": "P-4m2", "property": "a dopant's or impurity's charge states, levels and formation energy", "of": {"defect": "interstitial C"}, "series": ["Guests between the atoms in MgZnSe2 (P-4m2)", "C between the atoms in different crystals"], "results": {"r²SCAN+rVV10": {"method": {"name": "r²SCAN+rVV10 supercell at one k-point, searched from several starting structures in PBEsol, corrected for its size, and set against HSE06's band edges", "program": "VASP 6.6.1 for the supercells and the alignment of the band edges, and our DFT code for the host's permittivities, gap in HSE06 and competing phases, with our own scripts for the search, the relaxations and the size correction", "known_error": "As it's run here, against 10 measured levels of interstitials (all in Si or Ge), this method was 0.08 eV off on average, or 7% of the gap (18% at worst), where guessing mid-gap is 27% off. Any that it didn't find in the gap (2) count as at its edge. That passed our mark. The tests of the method as it's run here weren't blind: the calculation, and our rules for which values count, were refined after results on those cases had been seen, though nothing was fitted to them. Formation energies were checked only for 8 interstitial 3d metals in Si, and were 0.43 eV (16%) from measured ones on average, and mostly too low.", "formation_energies": "They are VASP's, and aren't shifted to our DFT code's, since no repeat in that code gave one. Only one of the host's elements is set by our DFT code's formation energy of the host. VASP's PAW files here are lighter, and on 247 binary compounds such files' formation energies differed from our DFT code's by 2% on average, but by up to 0.6 eV an ion in oxides."}, "values": {"stable_charges": null, "transition_levels": null, "formation_energy_with_fermi_level_at_valence_band_top_eV": null, "formation_energy_with_fermi_level_in_mid_gap_eV": null}}, "HSE06": {"method": {"name": "HSE06 supercell at one k-point, with the atoms relaxed from where r²SCAN+rVV10 left them after a search in PBEsol, and corrected for its size", "program": "Our DFT code, after the semilocal runs in VASP 6.6.1, with our own scripts for the search, the relaxations and the size correction", "known_error": "As it's run here, against 9 measured levels of interstitials (all in Si or Ge), this method was 0.13 eV off on average, or 12% of the gap (28% at worst), where guessing mid-gap is 26% off. Any that it didn't find in the gap (2) count as at its edge. That missed our pass mark, since it lacked over a fifth of the levels. It gave no value for 1 more. The tests of the method as it's run here weren't blind: the calculation, and our rules for which values count, were refined after results on those cases had been seen, though nothing was fitted to them."}, "values": {"stable_charges": null, "transition_levels": null}}, "DD-RSH-CAM": {"method": {"name": "DD-RSH-CAM supercell at one k-point, with the atoms relaxed from where r²SCAN+rVV10 left them after a search in PBEsol, and corrected for its size", "program": "Our DFT code, after the semilocal runs in VASP 6.6.1, with our own scripts for the search, the relaxations and the size correction", "known_error": "As it's run here, against 9 measured levels of interstitials (all in Si or Ge), this method was 0.23 eV off on average, or 20% of the gap (54% at worst), and mostly too high, where guessing mid-gap is 26% off. Any that it didn't find in the gap (2) count as at its edge. That missed our pass mark, since it lacked over a fifth of the levels. It gave no value for 1 more. The tests of the method as it's run here weren't blind: the calculation, and our rules for which values count, were refined after results on those cases had been seen, though nothing was fitted to them."}, "values": {"stable_charges": null, "transition_levels": null}}}, "explaining_quantities": {"about": "These are for the first supercell, and the charges that came out stable, except those whose energy is only an estimate. Each functional relaxes from the last one's structure, and stops once it's predicted to gain under 8 meV more (16 in r²SCAN, after its first step), so distances may be a few hundredths of an Å off its own minimum, or still the last one's. One k-point can split bonds that should be equal, by as much as 6% for a soft centre in a narrow gap, and so a splitting of that size doesn't show a real distortion. A guest's move off its site may be false too. Orbitals are Kohn–Sham ones at the supercell's one k-point, which misses the band edges, and count from that functional's own valence-band top with no correction for the cell's charge, so they aren't transition levels. The nearest atoms needn't all be bonded.", "host_band_edges_on_r²SCAN+rVV10's_structure_with_the_mean_potentials_aligned": {"r²SCAN+rVV10": {"valence_band_top_eV": 0.0, "conduction_band_bottom_eV": 2.42}, "HSE06": {"valence_band_top_eV": -0.35, "conduction_band_bottom_eV": 2.6}}, "r²SCAN+rVV10": {"moments_and_shares": "within VASP's atomic spheres", "by_charge": {"+3": {"is_settled": false, "nearest_atoms_Å": {"Se": [1.91, 1.92, 1.92], "Mg": [2.85]}, "largest_move_of_a_host_atom_Å": 0.63, "the_cell's_moment_μB": 1, "moment_on_the_guest_μB": 0.43, "highest_filled_orbital": {"eV": 0.65, "percent_on_the_guest": 39}, "lowest_empty_orbital": {"eV": 2.21, "percent_on_the_guest": 20}}, "+2": {"is_settled": false, "nearest_atoms_Å": {"Se": [1.88, 1.88, 3.45], "Zn": [1.93]}, "largest_move_of_a_host_atom_Å": 1.01, "the_cell's_moment_μB": 0, "highest_filled_orbital": {"eV": -0.09, "percent_on_the_guest": 13}, "lowest_empty_orbital": {"eV": 0.99, "percent_on_the_guest": 46}}, "+1": {"is_settled": false, "nearest_atoms_Å": {"Zn": [1.91], "Se": [1.93, 1.94, 3.52]}, "largest_move_of_a_host_atom_Å": 0.97, "the_cell's_moment_μB": 1, "moment_on_the_guest_μB": 0.43, "highest_filled_orbital": {"eV": 0.68, "percent_on_the_guest": 43}, "lowest_empty_orbital": {"eV": 2.63, "percent_on_the_guest": 47}}, "0": {"is_settled": false, "nearest_atoms_Å": {"Se": [1.85], "Zn": [1.99], "Mg": [2.36, 2.38]}, "largest_move_of_a_host_atom_Å": 1.16, "the_cell's_moment_μB": 2, "moment_on_the_guest_μB": 0.61, "highest_filled_orbital": {"eV": 0.57, "percent_on_the_guest": 33}, "lowest_empty_orbital": {"eV": 1.88, "percent_on_the_guest": 34}}, "-1": {"is_settled": false, "nearest_atoms_Å": {"Se": [1.91], "Zn": [1.96], "Mg": [2.18, 2.19]}, "largest_move_of_a_host_atom_Å": 1.23, "the_cell's_moment_μB": 1, "moment_on_the_guest_μB": 0.31, "highest_filled_orbital": {"eV": 1.29, "percent_on_the_guest": 27}, "lowest_empty_orbital": {"eV": 2.44, "percent_on_the_guest": 40}}}}, "HSE06": {"moments_and_shares": "Hirshfeld's and Voronoi's, in our DFT code", "by_charge": {"+3": {"is_settled": false, "nearest_atoms_Å": {"Se": [1.9, 1.91, 1.91], "Mg": [2.85]}, "largest_move_of_a_host_atom_Å": 0.64, "the_cell's_moment_μB": 1, "moment_on_the_guest_μB": 0.55, "highest_filled_orbital": {"eV": 0.7, "percent_on_the_guest": 36}, "lowest_empty_orbital": {"eV": 2.91, "percent_on_the_guest": 45}}, "+2": {"is_settled": false, "nearest_atoms_Å": {"Se": [1.87, 1.87, 3.46], "Zn": [1.94]}, "largest_move_of_a_host_atom_Å": 1.02, "the_cell's_moment_μB": 0, "highest_filled_orbital": {"eV": -0.12, "percent_on_the_guest": 12}, "lowest_empty_orbital": {"eV": 1.63, "percent_on_the_guest": 46}}, "+1": {"is_settled": false, "nearest_atoms_Å": {"Zn": [1.92], "Se": [1.93, 1.93, 3.53]}, "largest_move_of_a_host_atom_Å": 0.98, "the_cell's_moment_μB": 1, "moment_on_the_guest_μB": 0.62, "highest_filled_orbital": {"eV": 0.68, "percent_on_the_guest": 42}, "lowest_empty_orbital": {"eV": 3.15, "percent_on_the_guest": 50}}, "0": {"is_settled": false, "nearest_atoms_Å": {"Se": [1.84], "Zn": [2.0], "Mg": [2.37, 2.38]}, "largest_move_of_a_host_atom_Å": 1.16, "the_cell's_moment_μB": 2, "moment_on_the_guest_μB": 0.96, "highest_filled_orbital": {"eV": 0.55, "percent_on_the_guest": 34}, "lowest_empty_orbital": {"eV": 2.53, "percent_on_the_guest": 40}}, "-1": {"is_settled": false, "nearest_atoms_Å": {"Se": [1.91], "Zn": [1.96], "Mg": [2.18, 2.19]}, "largest_move_of_a_host_atom_Å": 1.23, "the_cell's_moment_μB": 1, "moment_on_the_guest_μB": 0.48, "highest_filled_orbital": {"eV": 1.32, "percent_on_the_guest": 32}, "lowest_empty_orbital": {"eV": 3.07, "percent_on_the_guest": 40}}}}, "DD-RSH-CAM": {"moments_and_shares": "Hirshfeld's and Voronoi's, in our DFT code", "by_charge": {"+3": {"is_settled": false, "nearest_atoms_Å": {"Se": [1.9, 1.9], "Mg": [2.85]}, "largest_move_of_a_host_atom_Å": 0.63, "the_cell's_moment_μB": 1, "moment_on_the_guest_μB": 0.57, "highest_filled_orbital": {"eV": 0.63, "percent_on_the_guest": 33}, "lowest_empty_orbital": {"eV": 3.59, "percent_on_the_guest": 12}}, "+1": {"is_settled": false, "nearest_atoms_Å": {"Zn": [1.92], "Se": [1.93, 1.93, 3.52]}, "largest_move_of_a_host_atom_Å": 1.0, "the_cell's_moment_μB": 1, "moment_on_the_guest_μB": 0.65, "highest_filled_orbital": {"eV": 0.62, "percent_on_the_guest": 40}, "lowest_empty_orbital": {"eV": 4.02, "percent_on_the_guest": 47}}, "0": {"is_settled": false, "nearest_atoms_Å": {"Se": [1.83], "Zn": [2.01], "Mg": [2.38]}, "largest_move_of_a_host_atom_Å": 1.15, "the_cell's_moment_μB": 2, "moment_on_the_guest_μB": 1.02, "highest_filled_orbital": {"eV": 0.53, "percent_on_the_guest": 31}, "lowest_empty_orbital": {"eV": 3.42, "percent_on_the_guest": 40}}, "-1": {"is_settled": false, "nearest_atoms_Å": {"Se": [1.91], "Zn": [1.97], "Mg": [2.18, 2.18]}, "largest_move_of_a_host_atom_Å": 1.22, "the_cell's_moment_μB": 1, "moment_on_the_guest_μB": 0.51, "highest_filled_orbital": {"eV": 1.48, "percent_on_the_guest": 32}, "lowest_empty_orbital": {"eV": 3.9, "percent_on_the_guest": 39}}, "-2": {"is_settled": false, "nearest_atoms_Å": {"Zn": [1.93], "Se": [2.01], "Mg": [2.07, 2.07]}, "largest_move_of_a_host_atom_Å": 1.45, "the_cell's_moment_μB": 0, "highest_filled_orbital": {"eV": 2.05, "percent_on_the_guest": 38}, "lowest_empty_orbital": {"eV": 4.91, "percent_on_the_guest": 1}}}}}, "structure": {"host": {"relaxed_in": "r²SCAN+rVV10", "relaxed_by": "our DFT code", "cell": {"a": 4.081, "c": 5.816}, "sites": [["Mg", "1a", 0, 0, 0], ["Zn", "1c", 0.5, 0.5, 0.5], ["Se", "2g", 0, 0.5, 0.2628]], "starting_structure": "an ordered model of a disordered alloy, made by putting other elements into a structure from the Materials Project or the Crystallography Open Database and relaxing it with the learned potential PET-OMat"}, "defect_in_r²SCAN+rVV10": {"supercell_vectors_Å": [[-4.081, -8.161, -5.816], [4.081, -8.161, 5.816], [-8.161, 4.081, 5.816]], "the_16_nearest_atoms_from_the_guest_by_charge_Å": {"+3, not settled": [["Se", 0.01, -1.05, -1.6], ["Se", -1.63, 0.48, 0.89], ["Se", 1.63, 0.49, 0.88], ["Mg", -2.25, -1.71, -0.43], ["Mg", 2.29, -1.64, -0.46], ["Zn", 0.0, 0.53, 2.89], ["Mg", 1.95, 2.68, -0.57], ["Se", -0.07, 2.74, -2.03], ["Mg", -2.08, 2.67, -0.52], ["Zn", -0.05, 0.76, -3.4], ["Se", 2.02, -3.56, 1.08], ["Se", 0.0, -1.59, 3.93], ["Se", -2.02, -3.6, 1.15], ["Zn", 0.02, -3.57, 2.49], ["Se", 0.03, 2.64, 3.94], ["Se", -4.13, -1.51, -2.01]], "+2, not settled": [["Se", 0.33, 1.46, 1.13], ["Se", -1.41, -0.25, -1.22], ["Zn", 1.33, -1.4, 0.0], ["Se", 3.01, -0.77, -1.5], ["Se", 0.77, -3.12, 1.44], ["Mg", -1.64, 1.41, 3.01], ["Zn", -3.69, -0.59, 0.13], ["Mg", -1.4, 1.73, -3.06], ["Zn", 0.61, 3.73, -0.11], ["Se", -3.49, 1.47, 1.32], ["Mg", -1.33, -2.59, -2.83], ["Mg", 2.65, 1.36, 2.77], ["Se", -1.44, 3.56, -1.34], ["Mg", -1.35, -2.69, 2.84], ["Mg", 2.67, 1.37, -2.89], ["Se", -3.37, -2.67, 1.29]], "+1, not settled": [["Zn", 1.35, -1.35, -0.03], ["Se", 0.33, 1.49, 1.19], ["Se", -1.44, -0.28, -1.26], ["Se", 0.8, -3.12, 1.41], ["Se", 3.07, -0.81, -1.54], ["Mg", -1.58, 1.4, 2.95], ["Zn", -3.57, -0.61, 0.01], ["Zn", 0.64, 3.62, -0.06], ["Mg", -1.38, 1.62, -3.03], ["Se", -3.48, 1.43, 1.3], ["Mg", 2.6, 1.36, 2.72], ["Mg", -1.33, -2.55, -2.81], ["Se", -1.4, 3.53, -1.37], ["Mg", -1.31, -2.69, 2.8], ["Mg", 2.7, 1.34, -2.89], ["Se", -3.36, -2.69, 1.29]], "0, not settled": [["Se", -0.02, 1.85, -0.01], ["Zn", -0.01, -1.36, -1.44], ["Mg", 1.93, 0.59, 1.22], ["Mg", -1.94, 0.56, 1.26], ["Se", -0.04, -3.49, -0.24], ["Se", 2.05, -1.36, 2.82], ["Se", -2.03, -1.41, 2.84], ["Se", 1.98, -1.3, -2.96], ["Se", -1.99, -1.32, -2.96], ["Zn", 0.03, 3.33, -1.99], ["Mg", 2.0, -3.34, 1.22], ["Se", -4.01, 0.7, -0.23], ["Se", 4.01, 0.73, -0.26], ["Mg", -2.07, -3.44, 1.29], ["Se", 2.07, 2.7, 2.77], ["Se", -2.07, 2.67, 2.81]], "-1, not settled": [["Se", 1.9, 0.0, 0.24], ["Zn", -1.22, 0.0, 1.53], ["Mg", 0.49, 1.77, -1.18], ["Mg", 0.49, -1.78, -1.18], ["Se", -3.49, -0.04, 0.39], ["Se", -1.45, 2.07, -2.78], ["Se", -1.48, -2.11, -2.76], ["Zn", 3.2, -0.03, 2.2], ["Se", 0.65, 3.86, 0.39], ["Se", -1.29, -2.0, 3.14], ["Se", -1.38, 1.97, 3.15], ["Se", 0.74, -3.89, 0.37], ["Mg", -3.4, 1.99, -1.13], ["Mg", -3.46, -2.05, -1.14], ["Se", 2.64, 2.03, -2.68], ["Se", 2.64, -2.07, -2.67]]}}}, "notes": {"on all the methods": ["Charges from +4 to −2 were calculated, in a supercell of 48 atoms whose images lie 10.8 Å apart. There, at one mean-value k-point, away from Γ, VASP relaxed 63 defect structures with PBEsol, and then, with r²SCAN+rVV10, the best at each charge that the defect held. A relaxation stops, often at its first step in the second functional, once it is predicted to gain under 4 meV more in the first or 8 meV in the second (16 after its first step), and that gain is counted. One that runs out of steps may have up to 50 meV left. The size correction (after Kumagai and Oba) uses a static permittivity of 7.8 to 8.1 by axis.", "Only its likeliest places were calculated, so a lower one may have been missed.", "A guest that takes a host atom's site, and leaves that atom between the others, can count as this defect too, but the search often misses such forms. The values aren't compared with those of the two as separate defects, which may cost less.", "Only the nearest neighbours are listed, so longer bonds may be left out.", "Every value leaves out spin–orbit coupling, which in r²SCAN+rVV10 narrows the host's gap by 0.12 eV (5%).", "The host was relaxed with its symmetry kept. On a coarser k-mesh that both codes took, VASP's gap with the supercell's PAW files differs from our DFT code's in HSE06 by −0.015 eV (−0.5%), and in DD-RSH-CAM by −0.023 eV (−0.6%).", "DD-RSH-CAM's share of exact exchange comes from the electronic permittivity in r²SCAN, and wasn't made self-consistent. Fitted to the screening in the random-phase approximation on r²SCAN's bands, its inverse range is 1.19 Å⁻¹.", "The search can miss a lower structure. In the quickest 59 settled defects of a random sample, twelve further random starting structures at each charge that they held lowered the least energy at some Fermi level by over 0.1 eV in 8, in r²SCAN's first supercell, and by up to 1.3 eV (26% of that gap). This record's search had no such random structures.", "To scale any error here, 0.1 eV is 3.4% of this crystal's gap in HSE06. The tests and other runs of ours that the methods' notes cite mostly used earlier builds of the programs."], "on r²SCAN+rVV10": ["The band edges are HSE06's, by our DFT code, 2.9 eV apart, with the top placed by VASP. Aligned by the mean electrostatic potential, HSE06's valence-band top lies 0.35 eV below r²SCAN+rVV10's, and its conduction-band bottom 0.17 eV above r²SCAN+rVV10's, whose gap is 2.42 eV with the supercell's settings. Unless it is said below, a deep level stays put while those edges move, so its depth changes by that edge's shift.", "The defect's levels aren't settled, since at a charge of +4 a rearrangement reached the far half of the cell. Started from the same rearrangement, the perfect supercell gains nothing that matters in PBEsol, so the rearrangement is the defect's own, and reaches too far for this cell.", "The study goes on without counting those runs of the defect, so none of the numbers below is settled.", "At a charge of +2, it has 2 Se at 1.88 Å and 1 Zn at 1.93 Å, and one Zn atom has moved 1.0 Å away from it. At a charge of +1, with one unpaired electron and 80% of the atoms' spin on one C, it has 1 Zn at 1.91 Å and 2 Se at 1.93 Å, and one Zn atom has moved 1.0 Å away from it. At a charge of +3, with one unpaired electron and 78% of the atoms' spin on one C, it has 3 Se at 1.92 Å. At a charge of 0, with two unpaired electrons and 55% of the atoms' spin on one C, it has 1 Se at 1.85 Å and 1 Zn at 1.99 Å, and one Se atom has moved 1.2 Å away from it. At a charge of −1, with one unpaired electron and 60% of the atoms' spin on one C, it has 1 Se at 1.91 Å, 1 Zn at 1.96 Å and 2 Mg at 2.18 Å, and one Se atom has moved 1.2 Å away from it.", "Formation energy, not settled: 5.20 eV with the Fermi level in mid-gap (3.39 eV at the valence-band top and 4.29 eV at the conduction-band bottom), under the conditions of growth that favour the defect most, with a chemical potential, counted from the element at 0 K, of 0.00 eV for C, in equilibrium with elemental C.", "Its luminescence isn't settled, since its levels aren't, so these numbers are only for information. Of that relaxation, 0.11 eV is the correction for the cell's size, mostly for the ions' polarisation beyond it. The motion and its forces are only those within the cell. An atom moves by 1.5 Å or more, even to the nearest copy of the final structure. By the forces that set off that motion, the phonons' mean energy is 11 meV, and so the Huang–Rhys factor is 206. The two states' parabolas cross 0.02 eV up, which is the classical barrier to capture without light. Any error in HSE06's gap passes into these energies.", "At a charge of +4 at least one starting structure didn't settle, or moved atoms too far out for this cell, and is left out. That near the valence-band top, and at so high a charge, (+3/+2) may not lie in the gap at all, given the error of the correction for the cell's size.", "These further numbers aren't settled. Another state at a charge of +4 isn't counted, since a rearrangement reached the far half of the cell. If it is counted, then by r²SCAN+rVV10's own states, at +4, +3, +2, +1, 0, −1 and −2, the uncounted state at a charge of +4 misses being stable by 0.01 eV.", "The chemical potentials rest on energies at 0 K in r²SCAN+rVV10, by our DFT code, of the elements, the host and any competing phases, each relaxed within its symmetry and searched for lower magnetic states in small cells. Those phases were picked from lists of known and predicted crystals by earlier calculations and learned potentials' estimates, so one may have been missed. Unmeasured cells that seem to be only the host with a little of the guest weren't counted."], "on HSE06": ["The defect's levels aren't settled, since at a charge of +4 a rearrangement reached the far half of the cell. Started from the same rearrangement, the perfect supercell gains nothing that matters in PBEsol, so the rearrangement is the defect's own, and reaches too far for this cell. The study goes on without counting those runs of the defect, so none of the numbers below is settled.", "Our DFT code then relaxed the perfect cell and eight of the defect's structures in HSE06, on the same lattice but without dispersion forces. The perfect cell's atoms moved by up to 0.01 Å, which gained 0.00 eV, and the defect's structures were given the same moves beforehand. The valence-band top and the gap of 2.94 eV are HSE06's by our DFT code for the crystal's own cell, whose atoms were relaxed likewise, but on a k-mesh and with its symmetry kept. That hardly changed the gap.", "At each structure's end our DFT code searched for a lower electronic state, with the net spin free. The atoms were held in that search, so it can miss a state that is lower only once they have moved. For the states that count it found none more than 0.03 eV lower.", "Counting from the valence-band top, the study from r²SCAN+rVV10's energies, in the same gap, has (+3/+2) at 0.25 eV; (+2/+1) at 0.51 eV; (+1/0) at 1.06 eV; (0/−1) at 2.03 eV.", "At a charge of +2, it has 2 Se at 1.87 Å and 1 Zn at 1.94 Å, and one Zn atom has moved 1.0 Å away from it. At a charge of +3, with one unpaired electron and 54% of the atoms' spin on one C, it has 3 Se at 1.91 Å. At a charge of +1, with one unpaired electron and 62% of the atoms' spin on one C, it has 1 Zn at 1.92 Å and 2 Se at 1.93 Å, and one Zn atom has moved 1.0 Å away from it. At a charge of 0, with two unpaired electrons and 70% of the atoms' spin on one C and one Se, it has 1 Se at 1.84 Å and 1 Zn at 2.00 Å, and one Se atom has moved 1.2 Å away from it. At a charge of −1, with one unpaired electron and 72% of the atoms' spin on one C and one Se, it has 1 Se at 1.91 Å, 1 Zn at 1.96 Å and 2 Mg at 2.18 Å, and one Se atom has moved 1.2 Å away from it.", "The defect's own relaxation in HSE06 gained 0.01 eV at +4, 0.01 eV at +3, 0.02 eV at +2, 0.01 eV at +1, 0.01 eV at 0, 0.01 eV at −1 and 0.01 eV at −2.", "Its luminescence isn't settled, since its levels aren't, so these numbers are only for information. Of that relaxation, 0.11 eV is the correction for the cell's size, mostly for the ions' polarisation beyond it. The motion and its forces are only those within the cell. An atom moves by 1.5 Å or more, even to the nearest copy of the final structure. By the forces that set off that motion, the phonons' mean energy is 9 meV, and so the Huang–Rhys factor is 244. The two states' parabolas cross 0.03 eV up, which is the classical barrier to capture without light. Any error in HSE06's gap passes into these energies.", "At a charge of +4 at least one starting structure didn't settle, or moved atoms too far out for this cell, and is left out.", "These further numbers aren't settled. Another state at a charge of +4 isn't counted, since a rearrangement reached the far half of the cell before the hybrid's own relaxation. If it is counted, then by HSE06's own states, at +4, +3, +2, +1, 0, −1 and −2, (+4/+3) lies 0.17 eV above the valence-band top."], "on DD-RSH-CAM": ["The defect's levels aren't settled, since at a charge of +4 a rearrangement reached the far half of the cell. Started from the same rearrangement, the perfect supercell gains nothing that matters in PBEsol, so the rearrangement is the defect's own, and reaches too far for this cell. The study goes on without counting those runs of the defect, so none of the numbers below is settled.", "Our DFT code then relaxed the perfect cell and eight of the defect's structures in DD-RSH-CAM, on the same lattice but without dispersion forces. The perfect cell's atoms moved by up to 0.02 Å, which gained 0.04 eV, and the defect's structures were given the same moves beforehand. The valence-band top and the gap of 3.75 eV are DD-RSH-CAM's by our DFT code for the crystal's own cell, whose atoms were relaxed likewise, but on a k-mesh and with its symmetry kept. That widened the gap by 0.01 eV. DD-RSH-CAM's share of exact exchange falls from 100% at short range to 19% at long range, which is the inverse of the crystal's electronic permittivity, and is half way between at 0.4 Å.", "At each structure's end our DFT code searched for a lower electronic state, with the net spin free. The atoms were held in that search, so it can miss a state that is lower only once they have moved. For the states that count it found none more than 0.03 eV lower.", "As the Fermi level rises through the gap, the defect's charge goes from +3 to +1, then 0, then −1, then −2. (+3/+1) lies 0.93 eV above the valence-band top and 2.82 eV below the conduction-band bottom.", "Counting from the valence-band top, the study from r²SCAN+rVV10's energies, in HSE06's gap of 2.9 eV, has (+3/+2) at 0.25 eV; (+2/+1) at 0.51 eV; (+1/0) at 1.06 eV; (0/−1) at 2.03 eV.", "At a charge of +3, with one unpaired electron and 57% of the atoms' spin on one C, it has 3 Se at 1.90 Å. At a charge of +1, with one unpaired electron and 65% of the atoms' spin on one C, it has 1 Zn at 1.92 Å and 2 Se at 1.93 Å, and one Zn atom has moved 1.0 Å away from it. At a charge of 0, with two unpaired electrons and 72% of the atoms' spin on one C and one Se, it has 1 Se at 1.83 Å and 1 Zn at 2.01 Å, and one Se atom has moved 1.2 Å away from it. At a charge of −1, with one unpaired electron and 74% of the atoms' spin on one C and one Se, it has 1 Se at 1.91 Å, 1 Zn at 1.97 Å and 2 Mg at 2.18 Å, and one Se atom has moved 1.2 Å away from it. At a charge of −2, it has 1 Zn at 1.93 Å, 1 Se at 2.01 Å and 2 Mg at 2.07 Å, and one Se atom has moved 1.4 Å away from it.", "The defect's own relaxation in DD-RSH-CAM gained 0.02 eV at +4, 0.01 eV at +3, 0.06 eV at +2, 0.03 eV at +1, 0.03 eV at 0, 0.01 eV at −1 and 0.02 eV at −2.", "Its luminescence isn't settled, since its levels aren't, so these numbers are only for information. Of that relaxation, 0.12 eV is the correction for the cell's size, mostly for the ions' polarisation beyond it. The motion and its forces are only those within the cell. An atom moves by 1.5 Å or more, even to the nearest copy of the final structure. By the forces that set off that motion, the phonons' mean energy is 10 meV, and so the Huang–Rhys factor is 237. The two states' parabolas cross 0.00 eV up, which is the classical barrier to capture without light. Any error in DD-RSH-CAM's gap passes into these energies.", "At a charge of +4 at least one starting structure didn't settle, or moved atoms too far out for this cell, and is left out. That near the conduction-band bottom, and at so high a charge, (−1/−2) may not lie in the gap at all, given the error of the correction for the cell's size.", "These further numbers aren't settled. Another state at a charge of +4 isn't counted, since a rearrangement reached the far half of the cell before the hybrid's own relaxation. If it is counted, then by DD-RSH-CAM's own states, at +4, +3, +2, +1, 0, −1 and −2, (+4/+3) lies 0.48 eV above the valence-band top."]}, "run_times": ["HSE06 single point, with a search for lower states, in our DFT code, 2 runs (48 to 49 atoms): 214 to 837 s each on 8 vCPUs (AMD EPYC, Intel Xeon).", "HSE06 relaxation, with a search for lower states, in our DFT code, 10 runs (48 to 49 atoms): 122 to 852 s each on 8 vCPUs (AMD EPYC, Intel Xeon).", "HSE06 band edges of the host in our DFT code, 2 runs (4 atoms): 8 s each on 16 vCPUs (AMD EPYC).", "HSE06 relaxation of the host's own cell in our DFT code (4 atoms): 27 s on 8 vCPUs (Intel Xeon).", "DD-RSH-CAM single point, with a search for lower states, in our DFT code, 2 runs (48 to 49 atoms): 452 to 510 s each on 8 vCPUs (Intel Xeon).", "DD-RSH-CAM relaxation, with a search for lower states, in our DFT code, 10 runs (48 to 49 atoms): 416 to 1,072 s each on 8 vCPUs (AMD EPYC, Intel Xeon).", "DD-RSH-CAM band edges of the host in our DFT code, 2 runs (4 atoms): 10 to 22 s each on 16 vCPUs (AMD EPYC, Intel Xeon).", "DD-RSH-CAM relaxation of the host's own cell in our DFT code (4 atoms): 16 s on 8 vCPUs (Intel Xeon)."]}